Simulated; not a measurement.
{"series": "Crystals of M(C13H14) (C13H14 is c1c[cH-]c(CCCc2ccc[cH-]2)c1)", "what_changes": "the metal M, or the crystal's form", "about": "These values are gathered from the members' own records, and the series may have further members that aren't given here. A pair of members is compared in the methods that have both. The methods disagree on it if two put it in opposite orders, each by more than any stated margin, and it's otherwise too close to tell if one is within that margin. Signs are counted likewise. A percentage is null where the mean size is within the margin. Agreement between methods doesn't show that they're right.", "quantities": [{"quantity": "the static energy of sublimation, in kJ/mol", "methods_and_checks": ["Plane-wave PAW DFT in VASP 6.6.1, at 520 eV, without spin–orbit coupling. rev-vdW-DF2 relaxed the crystal, with its cell and in its starting symmetry unless a mode at Γ proved clearly unstable, and the free molecule. r²SCAN-D4, r²SCAN+rVV10 and, in all but the dearest crystals, PBE0-D4 are single points on those structures. The compound is taken to stay this crystal and to evaporate whole: melting, other crystal forms, the loss of a ligand and decomposition weren't calculated, so a value doesn't show that it can be sublimed. In a check against measurements, rev-vdW-DF2 met our marks for enthalpies and temperatures, but missed our mark for changes between like compounds. They're mostly halides, carbonyls, cyclopentadienyls and β-diketonates, with no amide or alkoxide. Some vibrations, single points and gases' shapes were redone after its first scores. On 69 measured crystals the enthalpy's mean error was 13% in rev-vdW-DF2, 13% in r²SCAN-D4, 19% in r²SCAN+rVV10 and 11% in PBE0-D4, with biases of +8%, +3%, +17% and +3%. Part of that is the measurements', as two of one compound differ by 13% on average, in the 39 that have several. In rev-vdW-DF2 the change between 92 like pairs was off by 14 kJ/mol (81% of its mean size), with the right sign in 40 of the 53 changes of 10 kJ/mol or more. On 29, the kelvins at which a measured pressure is reached were off by 8%, 12%, 8% and 12%, in that order of methods, and the pressures by a mean 1.0, 1.6, 1.0 and 1.7 powers of ten. For the 16 metal-organics, hypothetical packings included, log10 of the calculated pressure over the measured one averaged +1.2, +1.9, +0.1 and +2.4, and 9 M(acac)3's entropies of sublimation were 12 to 20% too high, which r²SCAN+rVV10's high enthalpies offset. Hypothetical packings were off by 24% in 25 enthalpies and 15% in 6 temperatures, in rev-vdW-DF2. The worst temperature, ZrBr4's, was off by -44%."], "members": [{"member": "Ni(C13H14) in P2_1/c, COD 4121669", "rev-vdW-DF2": 98.9, "r²SCAN-D4": 89.7, "r²SCAN+rVV10": 103.0, "PBE0-D4": 87.5}, {"member": "Co(C13H14) in Pc, COD 4070677", "rev-vdW-DF2": 102.6, "r²SCAN-D4": 94.2, "r²SCAN+rVV10": 110.0, "PBE0-D4": 88.3}], "agreement": {"margin": 2.0, "all methods": {"on_each_member's_sign": {"agree": 2, "disagree": 0}, "on_each_pair's_order": {"agree": 0, "disagree": 0, "too_close_to_tell": 1}}, "r²SCAN-D4 against rev-vdW-DF2": {"on_each_member's_sign": {"agree": 2, "disagree": 0}, "on_each_pair's_order": {"agree": 1, "disagree": 0}, "mean_difference": -8.8, "mean_absolute_difference_as_percent_of_the_mean_size": 8.7, "mean_absolute_difference_in_changes_between_members_as_percent_of_their_mean_size": 21.6}, "r²SCAN+rVV10 against rev-vdW-DF2": {"on_each_member's_sign": {"agree": 2, "disagree": 0}, "on_each_pair's_order": {"agree": 1, "disagree": 0}, "mean_difference": 5.75, "mean_absolute_difference_as_percent_of_the_mean_size": 5.7, "mean_absolute_difference_in_changes_between_members_as_percent_of_their_mean_size": 89.2}, "PBE0-D4 against rev-vdW-DF2": {"on_each_member's_sign": {"agree": 2, "disagree": 0}, "on_each_pair's_order": {"agree": 0, "disagree": 0, "too_close_to_tell": 1}, "mean_difference": -12.9, "mean_absolute_difference_as_percent_of_the_mean_size": 12.8, "mean_absolute_difference_in_changes_between_members_as_percent_of_their_mean_size": 78.4}}}]}